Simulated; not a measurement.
{"material": "amorphous SiO₂/largely crystalline HfO₂ with an oxide layer of 75% Mo and 25% V", "family": "dipole layers between amorphous silica and largely crystalline hafnia", "design": {"dopant": "V", "codopant": "Mo", "share": 75}, "added_cations_1e14_per_cm2": {"Mo": 5.44, "V": 1.81}, "method": "Learned potentials made this structure. NEP89 quenched the two films, and PET-MAD relaxed them, and then, with every mass set to 25 u, melted the middle of the stack at 5000 K, held it at 3200 K for 4.5 ps, cooled it to 1400 K in 9 ps and then to 100 K, and relaxed it. r²SCAN at 500 eV (PAW, Γ point, dipole correction) then relaxed it for up to 12 steps, towards 0.12 eV/Å. Atoms tagged 0 stayed where the potentials put them, and those tagged 2 moved as one body. The undoped stacks' and crystalline oxides' values were calculated beforehand in the DFT code, with the same PAW files. A threshold shift is the vacuum step of a blank, which is the same stack with a layer of HfO₂, less this stack's.", "check_against_measurements": "This method missed its check: for six elements, differences between mean shifts were 0.32 V off, where 0.25 was allowed and predicting no change gives 0.44. That supports a large change's direction, and not its size. The other quantities are unchecked. No measured shift was compared for Mo. No measured shift was compared for V.", "limits": "There is no silicon channel, gate metal or fixed charge, and the layer was put at the interface by hand. The potentials have no explicit long-range electrostatics. PET-MAD's energies favour large dipoles more than r²SCAN's do, so it probably exaggerates differences between layers. The slab's free faces can set its gap. The melt's height is fixed by an assumed volume for each oxide, which the added thickness mostly repeats.", "note": "This is one small glass. Its step scatters from glass to glass by 0.6 to 1.2 V, depending on the layer, so only the mean of many is a prediction. A state's shares are as the DFT code divides it among the atoms, and another division would give other shares.", "zero_of_the_shifts": "The blank only adds HfO₂ to HfO₂, which should shift nothing, yet its vacuum step lies 0.26 ± 0.05 V from that of the stack with no layer, for an unknown cause. So the zero of these shifts is unsure by about that much, and those from the blank were mostly more negative than the measured ones. This layer's mean shift is negative from the blank and positive from the stack with no layer, so the calculation doesn't show which way it moves a threshold.", "threshold_shift_of_all_cells_V": {"mean": -0.216, "standard_error": 0.086, "cells": 121, "mean_from_the_stack_with_no_layer": 0.033}, "r2SCAN": {"vacuum_step_hafnia_less_silica_eV": -0.06, "slab_gap_eV": 1.115, "highest_filled_state_shares": {"O": 0.95, "Si": 0.0, "Hf": 0.05, "Mo": 0.0, "V": 0.0}, "lowest_empty_state_shares": {"O": 0.31, "Si": 0.01, "Hf": 0.0, "Mo": 0.12, "V": 0.56}, "threshold_shift_V": -1.291, "largest_force_left_eV_per_angstrom": 0.107, "dopants": {"Mo": {"effective_coordination_number": 3.71, "oxygen_bond_angstrom": 1.772, "share_of_its_oxygens_on_Si": 0.17, "share_of_its_oxygens_on_Hf": 0.35}, "V": {"effective_coordination_number": 3.02, "oxygen_bond_angstrom": 1.679, "share_of_its_oxygens_on_Si": 0.14, "share_of_its_oxygens_on_Hf": 0.29}}, "Si_O_Si_bridges": 45, "oxygens_on_one_Si": 6, "O_O_bonds": 0}, "structure_from_the_learned_potentials": {"cell_angstrom": [10.5, 10.5, 30.0], "elements": "O O O O Si O O Si O Si O Si O O O O O Si Si O O Si Si Si O Si O O O Si O O O Si Si O O O Si O Si O O Si O Si O O Si O O O O O Si O O O O O O Si O Si Si O O O Si O O Si O O Hf O O O O O Hf O Hf Hf O O O Hf Hf O Hf Hf O O Hf Hf O O O O O O O O O Hf O O Hf Hf O O O O O O O Hf O O O Hf Hf Hf O Hf Hf O O O Hf O O O Hf O O O Hf O Hf O Hf O O O O O Mo Mo O V V O O O O O O O Mo O O O O Mo O O O Mo O O O O Mo", "tags": "1110101011001110101010100111111101010000011100000000000110011100111100011122121222121121222221111111221212212122121121211121112222122112211121221111111111111111111111111111111", "positions_angstrom": [[2.265, 5.677, 11.183], [8.205, 8.411, 9.536], [9.592, 2.472, 11.687], [5.884, 2.443, 5.301], [1.523, 2.394, 13.231], [0.564, 1.267, 5.216], [7.014, 1.793, 11.779], [8.22, 1.629, 8.101], [8.512, 5.919, 9.18], [3.72, 5.379, 10.275], [4.979, 0.571, 7.066], [3.121, 4.092, 7.484], [4.341, 7.759, 17.503], [0.322, 8.94, 9.541], [9.39, 0.042, 10.912], [8.508, 2.124, 5.061], [6.167, 9.764, 11.636], [9.2, 8.319, 5.678], [1.376, 8.015, 8.776], [8.0, 7.351, 5.072], [5.676, 0.906, 9.649], [5.835, 0.018, 8.319], [9.483, 9.011, 10.417], [1.862, 1.843, 8.578], [3.276, 1.653, 5.432], [4.29, 7.833, 8.862], [8.34, 2.154, 9.568], [3.243, 5.022, 8.792], [10.038, 5.678, 11.22], [0.794, 5.318, 10.19], [7.746, 4.23, 11.098], [0.939, 6.485, 9.076], [7.012, 6.582, 7.349], [8.471, 5.619, 10.768], [3.934, 6.487, 5.971], [2.855, 8.405, 9.34], [9.583, 1.3, 7.298], [5.411, 6.386, 5.276], [4.66, 1.943, 6.251], [0.157, 7.94, 5.029], [6.974, 6.236, 5.748], [1.006, 1.138, 12.341], [3.11, 2.077, 9.646], [8.141, 2.682, 11.064], [1.915, 0.639, 7.486], [9.534, 1.0, 5.694], [1.792, 3.168, 7.616], [2.84, 7.321, 5.111], [8.152, 7.243, 8.309], [7.395, 0.229, 7.913], [2.162, 9.77, 5.226], [4.149, 7.168, 7.412], [7.429, 4.682, 5.43], [3.195, 5.057, 6.196], [1.643, 8.293, 5.608], [4.48, 1.439, 11.803], [4.641, 6.721, 10.057], [9.048, 9.944, 5.427], [7.467, 2.858, 7.343], [0.672, 6.695, 13.529], [4.439, 4.065, 10.874], [5.857, 0.821, 11.248], [4.41, 3.12, 7.34], [1.981, 0.748, 5.841], [3.641, 2.624, 11.076], [0.706, 1.303, 9.62], [5.423, 8.988, 8.72], [2.65, 3.082, 12.282], [7.337, 3.072, 5.735], [9.196, 7.953, 7.281], [1.437, 8.235, 7.205], [10.485, 1.263, 11.055], [7.886, 2.065, 17.262], [0.452, 8.656, 21.237], [2.278, 0.554, 24.543], [0.525, 6.952, 24.967], [10.453, 4.04, 18.935], [2.281, 9.801, 22.959], [7.479, 0.689, 21.04], [5.779, 9.808, 22.956], [9.277, 0.555, 24.541], [5.778, 7.281, 23.156], [9.265, 10.223, 20.87], [5.778, 0.558, 24.54], [7.547, 3.366, 21.255], [7.886, 0.786, 14.566], [5.778, 2.031, 23.15], [7.284, 2.171, 19.591], [7.529, 8.395, 23.439], [7.529, 4.512, 24.912], [5.778, 5.807, 24.544], [0.53, 3.14, 23.441], [4.029, 4.512, 24.916], [0.489, 3.376, 21.321], [7.46, 7.375, 19.744], [0.743, 2.166, 19.701], [5.717, 0.928, 19.216], [4.047, 5.927, 21.088], [2.329, 6.196, 19.295], [9.343, 10.083, 16.615], [0.528, 4.51, 24.913], [9.279, 7.276, 23.146], [0.558, 0.667, 21.111], [7.531, 6.955, 24.966], [7.597, 8.679, 21.306], [7.529, 3.144, 23.439], [2.278, 7.273, 23.153], [5.814, 6.233, 19.35], [4.027, 8.393, 23.443], [9.301, 4.843, 20.737], [7.528, 9.762, 24.914], [0.527, 9.76, 24.91], [5.618, 3.428, 19.345], [2.278, 2.023, 23.152], [4.015, 0.694, 21.077], [5.835, 8.727, 19.366], [4.026, 6.953, 24.971], [5.765, 4.802, 20.831], [9.279, 2.026, 23.152], [7.554, 5.889, 21.15], [4.045, 3.378, 21.334], [2.336, 4.814, 20.848], [4.028, 3.144, 23.441], [4.047, 7.408, 19.568], [1.983, 1.879, 14.702], [2.302, 10.031, 20.836], [2.278, 5.804, 24.545], [5.778, 4.559, 22.958], [4.027, 1.703, 24.967], [4.029, 9.762, 24.916], [4.017, 2.137, 19.609], [7.527, 1.705, 24.965], [9.276, 9.804, 22.956], [5.94, 7.52, 15.51], [5.744, 10.064, 20.826], [9.279, 4.553, 22.955], [0.528, 1.702, 24.971], [0.56, 5.892, 21.112], [0.706, 7.348, 19.655], [9.287, 1.539, 19.447], [9.278, 5.806, 24.539], [7.441, 6.658, 11.517], [0.529, 8.39, 23.438], [2.28, 4.552, 22.96], [0.855, 3.82, 9.903], [2.906, 5.352, 13.949], [9.602, 8.208, 11.833], [0.71, 3.818, 13.51], [6.662, 8.11, 12.35], [9.908, 8.059, 13.751], [8.109, 4.051, 18.831], [1.636, 5.274, 13.053], [5.831, 8.264, 16.888], [9.139, 9.093, 19.139], [7.794, 8.465, 13.635], [5.256, 7.535, 13.024], [3.496, 2.083, 17.261], [2.408, 3.414, 19.418], [4.063, 8.652, 21.287], [2.326, 8.676, 19.403], [2.046, 1.47, 16.535], [9.302, 6.498, 19.42], [0.37, 7.826, 17.567], [0.464, 2.141, 17.325], [5.683, 2.099, 15.347], [9.325, 3.399, 17.604], [0.277, 9.444, 14.028], [7.563, 7.739, 17.557], [6.095, 10.036, 16.517], [9.282, 8.538, 17.297], [9.373, 4.458, 16.308], [9.36, 7.653, 15.412], [2.272, 0.9, 19.248], [2.094, 10.303, 16.601], [6.908, 1.089, 15.913]]}, "structure_after_r2SCAN": {"cell_angstrom": [10.5, 10.5, 30.0], "elements": "O O O O Si O O Si O Si O Si O O O O O Si Si O O Si Si Si O Si O O O Si O O O Si Si O O O Si O Si O O Si O Si O O Si O O O O O Si O O O O O O Si O Si Si O O O Si O O Si O O Hf O O O O O Hf O Hf Hf O O O Hf Hf O Hf Hf O O Hf Hf O O O O O O O O O Hf O O Hf Hf O O O O O O O Hf O O O Hf Hf Hf O Hf Hf O O O Hf O O O Hf O O O Hf O Hf O Hf O O O O O Mo Mo O V V O O O O O O O Mo O O O O Mo O O O Mo O O O O Mo", "tags": "1110101011001110101010100111111101010000011100000000000110011100111100011122121222121121222221111111221212212122121121211121112222122112211121221111111111111111111111111111111", "positions_angstrom": [[2.347, 5.633, 11.16], [8.182, 8.414, 9.523], [9.633, 2.432, 11.687], [5.884, 2.443, 5.301], [1.627, 2.286, 13.254], [0.564, 1.267, 5.216], [7.039, 1.78, 11.791], [8.22, 1.629, 8.101], [8.555, 5.922, 9.156], [3.782, 5.343, 10.258], [4.979, 0.571, 7.066], [3.121, 4.092, 7.484], [4.526, 7.24, 17.32], [0.316, 8.879, 9.525], [9.43, -0.002, 10.921], [8.508, 2.124, 5.061], [6.27, 9.743, 11.655], [9.2, 8.319, 5.678], [1.391, 7.974, 8.773], [8.0, 7.351, 5.072], [5.701, 0.884, 9.664], [5.835, 0.018, 8.319], [9.481, 8.976, 10.404], [1.862, 1.843, 8.578], [3.276, 1.653, 5.432], [4.304, 7.817, 8.866], [8.366, 2.119, 9.573], [3.278, 5.01, 8.782], [10.073, 5.611, 11.182], [0.861, 5.277, 10.195], [7.792, 4.194, 11.067], [0.984, 6.433, 9.062], [7.012, 6.582, 7.349], [8.506, 5.586, 10.738], [3.934, 6.487, 5.971], [2.863, 8.362, 9.355], [9.583, 1.3, 7.298], [5.411, 6.386, 5.276], [4.66, 1.943, 6.251], [0.157, 7.94, 5.029], [6.974, 6.236, 5.748], [1.068, 1.079, 12.321], [3.134, 2.033, 9.628], [8.178, 2.646, 11.073], [1.915, 0.639, 7.486], [9.534, 1.0, 5.694], [1.792, 3.168, 7.616], [2.84, 7.321, 5.111], [8.152, 7.243, 8.309], [7.395, 0.229, 7.913], [2.162, 9.77, 5.226], [4.149, 7.168, 7.412], [7.429, 4.682, 5.43], [3.195, 5.057, 6.196], [1.643, 8.293, 5.608], [4.504, 1.392, 11.795], [4.693, 6.691, 10.032], [9.048, 9.944, 5.427], [7.467, 2.858, 7.343], [0.856, 6.56, 13.371], [4.494, 4.014, 10.834], [5.902, 0.782, 11.265], [4.41, 3.12, 7.34], [1.981, 0.748, 5.841], [3.688, 2.582, 11.05], [0.719, 1.274, 9.613], [5.419, 8.986, 8.706], [2.683, 3.055, 12.25], [7.337, 3.072, 5.735], [9.196, 7.953, 7.281], [1.437, 8.235, 7.205], [10.522, 1.218, 11.063], [8.077, 1.531, 17.106], [0.642, 8.228, 21.032], [2.49, 0.106, 24.377], [0.738, 6.505, 24.801], [10.567, 3.594, 18.811], [2.494, 9.353, 22.793], [7.659, 0.258, 20.898], [5.991, 9.36, 22.789], [9.489, 0.108, 24.375], [5.991, 6.834, 22.99], [9.454, 9.815, 20.756], [5.99, 0.11, 24.374], [7.784, 2.938, 21.056], [8.023, 0.422, 14.362], [5.99, 1.584, 22.984], [7.467, 1.703, 19.435], [7.742, 7.947, 23.273], [7.741, 4.065, 24.746], [5.99, 5.36, 24.378], [0.742, 2.693, 23.275], [4.242, 4.064, 24.75], [0.698, 2.952, 21.16], [7.653, 6.914, 19.598], [0.927, 1.733, 19.537], [5.917, 0.456, 19.046], [4.26, 5.483, 20.925], [2.539, 5.728, 19.118], [9.386, 9.653, 16.421], [0.741, 4.063, 24.746], [9.491, 6.828, 22.98], [0.755, 0.239, 20.949], [7.744, 6.507, 24.8], [7.795, 8.242, 21.141], [7.741, 2.697, 23.272], [2.491, 6.826, 22.987], [6.024, 5.76, 19.179], [4.239, 7.945, 23.277], [9.537, 4.428, 20.621], [7.741, 9.315, 24.748], [0.739, 9.312, 24.744], [5.82, 2.964, 19.191], [2.491, 1.576, 22.985], [4.203, 0.241, 20.896], [6.039, 8.256, 19.182], [4.238, 6.506, 24.805], [5.976, 4.344, 20.671], [9.492, 1.579, 22.986], [7.76, 5.449, 20.996], [4.251, 2.935, 21.158], [2.552, 4.359, 20.693], [4.24, 2.696, 23.275], [4.256, 6.942, 19.41], [2.19, 1.716, 14.647], [2.492, 9.582, 20.662], [2.49, 5.356, 24.378], [5.99, 4.112, 22.791], [4.24, 1.256, 24.801], [4.242, 9.314, 24.75], [4.21, 1.68, 19.438], [7.74, 1.257, 24.799], [9.488, 9.356, 22.79], [6.129, 6.843, 15.354], [5.936, 9.596, 20.659], [9.492, 4.106, 22.789], [0.74, 1.254, 24.804], [0.785, 5.471, 20.953], [0.936, 6.893, 19.475], [9.465, 1.123, 19.288], [9.49, 5.359, 24.372], [7.441, 6.599, 11.471], [0.742, 7.942, 23.272], [2.493, 4.105, 22.794], [0.951, 3.775, 9.926], [3.077, 5.226, 13.91], [9.566, 8.123, 11.779], [0.833, 3.704, 13.579], [6.73, 8.058, 12.356], [10.026, 7.854, 13.666], [8.188, 3.663, 18.515], [1.802, 5.099, 13.029], [6.023, 7.672, 16.689], [9.232, 8.734, 18.986], [7.844, 8.292, 13.666], [5.282, 7.557, 13.0], [3.744, 1.656, 17.152], [2.591, 2.964, 19.258], [4.273, 8.204, 21.111], [2.545, 8.218, 19.23], [2.269, 1.099, 16.435], [9.513, 6.081, 19.265], [0.52, 7.481, 17.412], [0.683, 1.703, 17.219], [5.81, 1.538, 15.309], [9.44, 2.94, 17.468], [0.334, 9.259, 14.012], [7.771, 7.222, 17.387], [6.327, 9.424, 16.24], [9.407, 8.157, 17.219], [9.576, 3.906, 16.103], [9.49, 7.272, 15.233], [2.448, 0.445, 19.056], [2.324, 9.934, 16.319], [7.095, 0.555, 15.772]]}, "run_times": ["melt and quench of 2 cells with the learned potential PET-MAD, 64 runs (175 atoms): 3,344 to 6,126 s each on 4 vCPUs (AMD EPYC, Intel Xeon).", "r²SCAN relaxation, 128 runs (175 atoms): 108 to 1,922 s each on 16 vCPUs (AMD EPYC, Intel Xeon).", "HSE06 single point, 3 runs (175 atoms): 608 to 1,364 s each on 16 vCPUs (AMD EPYC, Intel Xeon)."]}